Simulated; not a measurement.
{"formula": "Sr2CoWO6", "space_group": "P2_1/c", "property": "effective masses", "method": {"name": "r²SCAN+U without spin–orbit coupling or phonons, as the bare bands' conductivity masses, averaged over each edge's carriers at 300 K", "program": "The DFT code and BoltzTraP2 26.3.1"}, "notes": ["A carrier's mass is the harmonic mean over directions.", "The distance to the next band is the least at one k-point, among the states within 0.1 eV of the edge.", "Spin–orbit coupling on its heavy atoms can change the masses markedly.", "The moments are held in their order, which a real crystal may have lost at 300 K. Another order, even of nearly the same energy, can halve or double a heavy mass.", "These masses can depend strongly on the U, and with the same U two codes differed by a quarter in one of our tests. Real carriers in such a crystal may hop as small polarons, which are left out.", "The remaining notes are on the crystal's structure and ground state.", "In our tests on oxides, the gap in r²SCAN with a U missed measured ones by 0.5 eV on average, and was about as often too wide as too narrow.", "r²SCAN+U can choose the wrong magnetic order, or give one to a crystal that really has none."], "caution": "Some of these results are doubtful; see the notes after them.", "structure": {"cell": {"a": 5.621, "b": 5.612, "c": 9.708, "beta": 125.27}, "sites": [["Sr", "4e", 0.253, 0.0199, 0.7499], ["Co", "2a", 0, 0, 0], ["W", "2d", 0.5, 0, 0.5], ["O", "4e", 0.208, 0.0077, 0.2609], ["O", "4e", 0.2645, 0.7162, 0.0266], ["O", "4e", 0.3146, 0.2363, 0.0284]], "relaxed_in": "r²SCAN+U (U = 2.3 eV on Co and 3 eV on W)", "starting_structure": "a measured one from the Crystallography Open Database"}, "values": {"electron_mass_mₑ": 2.8, "electron_masses_by_direction_mₑ": {"along b": 2.3, "along c": 2.3, "normal to the bc plane": 5.1}, "electron_density_of_states_mass_mₑ": 2.4, "effective_density_of_conduction_states_at_300_K_per_cm3": 9.6e+19, "distance_to_the_next_conduction_band_of_its_spin_eV": 0.12, "hole_mass_mₑ": 8.5, "hole_masses_by_direction_mₑ": {"at 4° from c": 5.1, "along b": 7.5, "at 4° from the normal to the bc plane": 38}, "hole_density_of_states_mass_mₑ": 12, "effective_density_of_valence_states_at_300_K_per_cm3": 1e+21, "distance_to_the_next_valence_band_of_its_spin_eV": 0.0}, "ground_state": {"method": "r²SCAN+U", "program": "dft", "energy_above_hull_meV_per_atom": 0, "magnetic_order": "antiferromagnetic"}, "notes_on_the_results": {"notes": ["The magnetic cell is twice as large as the crystal's primitive cell. That folds the bands, so the next band can be the same one, brought from another wavevector."], "on_the_method": {"known_error": "We have no test on magnets or on bands as narrow as its holes', whose masses depend strongly on the functional and the U, and whose real carriers often hop as small polarons."}}, "run_times": {"this_property": ["r²SCAN+U single point with band energies, 7 runs (40 atoms, 80 k-points, spin-polarised): from 64 s (bands at 39 k-points) to 2.6 min (bands at 160 k-points) on 16 vCPUs (AMD EPYC), summing to 15 min.", "BoltzTraP2, band interpolation and Boltzmann transport (40 atoms, 20 bands, 537 irreducible k-points): 8 s on 4 vCPUs (AMD EPYC).", "Together these used 4.0 vCPU-hours."]}}